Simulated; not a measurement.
{"formula": "C28H30N4O14S2", "space_group": "P-1", "property": "Bader charges", "method": {"name": "r²SCAN+rVV10, with Bader's analysis of the density", "program": "our DFT code", "known_error": "In our tests on over 100 crystals, our DFT code's and VASP's mean charges of an element differed by 0.01 e in the median, and by about 0.3 e at most, in perchlorates, where our DFT code's match a calculation with all the electrons."}, "notes": ["Sites are numbered by element in the order of the structure's list, and are given only where an element's atoms differ by 0.05 e or more.", "A Bader charge is not an oxidation state: in a salt it's usually smaller, and in an alloy it also counts how the atoms share the space.", "Our own script averages the atoms' charges, and gives any maximum of the density on a bond between two like atoms of a non-metal or metalloid to those atoms.", "The remaining notes are on the crystal's structure and ground state.", "In a crystal of molecules, the gap in r²SCAN+rVV10 was typically 35 to 45% narrower than by G₀W₀ in our tests."], "caution": "The crystal's structure or ground state is in some doubt; see the notes after the results.", "structure": {"cell": {"a": 7.889, "b": 8.509, "c": 11.006, "alpha": 91.3, "beta": 100.15, "gamma": 92.06}, "sites": [["C", "2i", -0.0105, 0.2337, 0.023], ["C", "2i", 0.0453, 0.5234, 0.3845], ["C", "2i", 0.0565, 0.3695, 0.5671], ["C", "2i", 0.1099, 0.6861, 0.812], ["C", "2i", 0.0893, 0.5452, 0.2584], ["C", "2i", 0.0867, 0.3628, 0.0724], ["C", "2i", 0.1015, 0.3929, 0.4524], ["C", "2i", 0.2528, 0.0173, 0.2636], ["C", "2i", 0.2607, 0.956, 0.3814], ["C", "2i", 0.3609, 0.9653, 0.187], ["C", "2i", 0.3807, 0.8402, 0.4212], ["C", "2i", 0.3893, 0.7798, 0.5461], ["C", "2i", 0.4787, 0.8494, 0.2258], ["C", "2i", 0.4892, 0.7878, 0.342], ["H", "2i", 0.0005, 0.1591, 0.9447], ["H", "2i", 0.0326, 0.6512, 0.2179], ["H", "2i", 0.1008, 0.2679, 0.6195], ["H", "2i", 0.1778, 0.9531, 0.5309], ["H", "2i", 0.1837, 0.6841, 0.7383], ["H", "2i", 0.2137, 0.8903, 0.9074], ["H", "2i", 0.1609, 0.1066, 0.235], ["H", "2i", 0.1805, 0.3085, 0.4161], ["H", "2i", 0.1955, 0.4227, 0.0447], ["H", "2i", 0.2282, 0.5522, 0.2604], ["H", "2i", 0.357, 1.0158, 0.097], ["H", "2i", 0.4507, 0.5054, 0.8145], ["H", "2i", 0.4197, 0.3013, 0.6269], ["H", "2i", 0.5068, 0.6463, 0.669], ["H", "2i", 0.527, 0.6691, 0.8681], ["O", "2i", 0.1545, 0.011, 0.4522], ["O", "2i", 0.2456, 0.085, 0.8665], ["O", "2i", 0.2931, 0.8268, 0.6158], ["O", "2i", 0.312, 0.3584, 0.8341], ["O", "2i", 0.5051, 0.6752, 0.5787], ["O", "2i", 0.5086, 0.7816, 0.0016], ["O", "2i", 0.5308, 0.5922, 0.8012], ["N", "2i", 0.0228, 0.4103, 0.1754], ["N", "2i", 0.1313, 0.7931, 0.9035], ["S", "2i", 0.3828, 0.2078, 0.8759]], "relaxed_in": "r²SCAN+rVV10", "starting_structure": "a measured one from the Crystallography Open Database"}, "values": {"mean_charges_e": {"C": 0.3, "H": 0.29, "O": -1.31, "N": -1.34, "S": 3.39}, "charges_of_unlike_sites_e": {"C1": 0.41, "C2": -0.03, "C3": -0.02, "C4": 1.09, "C5": 0.32, "C6": 0.39, "C7": -0.03, "C8": -0.01, "C9": 0.62, "C10": -0.02, "C11": -0.01, "C12": 1.65, "C13": -0.18, "C14": -0.01, "H1": 0.16, "H2": 0.08, "H3": 0.07, "H4": 0.65, "H5": 0.24, "H6": 0.56, "H7": 0.06, "H8": 0.08, "H9": 0.16, "H10": 0.09, "H11": 0.11, "H12": 0.64, "H13": 0.11, "H14": 0.66, "H15": 0.64, "O1": -1.21, "O2": -1.41, "O3": -1.24, "O4": -1.41, "O5": -1.24, "O6": -1.42, "O7": -1.27}, "mean_basin_volumes_Å3": {"C": 9.8, "H": 4.4, "O": 17.7, "N": 12.3, "S": 5.1}}, "ground_state": {"method": "r²SCAN+rVV10", "program": "our DFT code", "energy_above_hull_meV_per_atom": 189, "magnetic_order": "none"}, "notes_on_the_results": {"notes": ["The remaining notes are on the crystal's structure and ground state.", "The crystal's relaxation moved far from the starting structure.", "Its volume ends 7% smaller than in the measured structure from which it began. The calculation leaves out thermal and zero-point expansion."]}, "run_times": {"this_property": ["Our DFT code, r²SCAN+rVV10 single point with Bader charges (78 atoms, 60 k-points): 1.9 min on 16 vCPUs (Intel Xeon)."]}}